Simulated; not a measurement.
{"formula": "SrFe12O19", "space_group": "P6_3/mmc", "property": "relaxed structure and ground state", "method": {"name": "r²SCAN+D3", "program": "dft", "in_general": "The crystal is relaxed with density functional theory in a plane-wave PAW code, using r²SCAN+D3, with spin. That is r²SCAN, a meta-GGA functional, with the D3(BJ) correction for dispersion forces. DFT starts from a learned potential's guess (PET-MAD or PET-OMat) where that lies near the starting structure, and from the starting structure too where the guess goes far. A few collinear magnetic orders are tried wherever a moment survives, and the relaxation keeps the starting symmetry unless such an order lowers it. All this is at 0 K, for perfectly ordered crystals, without zero-point energy, spin–orbit coupling or a Hubbard U. D3 adds an attraction between pairs of atoms, whose strength goes by their elements and their numbers of neighbours. It is used with Becke–Johnson damping and without its three-body term. D4 has one, but its pair terms differ too, since they depend on charges and have other fitted numbers. In the binding between layers, chains or molecules, that difference outweighed the triples in about half of 38 crystals that we compared. For some elements the pairs' strength can change abruptly with the number of neighbours, which put steps of up to 75 meV per atom in the energies of their measured crystals as we scaled the cells. Such steps turned up with Cr, Mn, Fe, Co, Ni, Ge, Mo, Tc, Ru, Pd, In, Sn, W, Re, Tl and Pb, though seldom with some of them."}, "notes": ["The dispersion term of r²SCAN+D3 can change abruptly with an atom's number of neighbours. As we scaled measured crystals' cells, this put steps of up to 43 meV per atom in the energies of some with Fe. We didn't check this crystal or its elements' references for such a step. One could make its cell and energy wrong."], "caution": "Some of these results are doubtful; see the notes after them.", "structure": {"cell": {"a": 5.847, "c": 22.905}, "sites": [["Sr", "2c", "1/3", "2/3", 0.25], ["Fe", "2a", 0, 0, 0], ["Fe", "2b", 0, 0, 0.25], ["Fe", "4f", "1/3", "2/3", 0.5268], ["Fe", "4f", "1/3", "2/3", 0.6909], ["Fe", "12k", 0.1689, 0.3378, 0.1092], ["O", "4e", 0, 0, 0.1526], ["O", "4f", "1/3", "2/3", 0.0554], ["O", "6h", 0.8181, 0.6362, 0.25], ["O", "12k", 0.1576, 0.3152, 0.5525], ["O", "12k", 0.4967, 0.9934, 0.1518]], "relaxed_in": "r²SCAN+D3", "starting_structure": "a measured one from the Crystallography Open Database", "before_relaxation": {"space_group": "P6_3/mmc", "cell": {"a": 5.886, "c": 23.054}, "sites": [["Sr", "2c", "1/3", "2/3", 0.25], ["Fe", "2a", 0, 0, 0], ["Fe", "2b", 0, 0, 0.25], ["Fe", "4f", "1/3", "2/3", 0.5258], ["Fe", "4f", "1/3", "2/3", 0.6902], ["Fe", "12k", 0.1674, 0.3348, 0.1091], ["O", "4e", 0, 0, 0.1527], ["O", "4f", "1/3", "2/3", 0.0602], ["O", "6h", 0.8185, 0.637, 0.25], ["O", "12k", 0.1596, 0.3192, 0.5553], ["O", "12k", 0.4871, 0.9742, 0.1533]]}}, "values": {"volume_Å3_per_atom": 10.6, "density_g_per_cm3": 5.2, "formation_energy_eV_per_atom": -1.804, "band_gap_eV": 0.82, "least_direct_gap_eV": 1.19, "magnetic_order": "ferrimagnetic", "net_spin_moment_μB_per_formula_unit": 20.0, "largest_atomic_spin_moment_μB": 3.82}, "measured": ["Measured at 293 K: a = 5.886 Å and c = 23.054 Å (Lepoittevin, Journal of Solid State Chemistry, 2016; COD 1561394). The relaxed volume is 2.0% smaller. In the measured cell, the relaxed fractional coordinates put every atom within 0.12 Å of its measured place."], "notes_on_the_results": {"notes": ["Relaxed SrFe₁₂O₁₉: space group P6_3/mmc, 64 atoms in the primitive cell, 10.60 Å³ per atom, 5.20 g/cm³", "Neighbours: Sr has 12 O (6 at 2.79 and 6 at 2.93 Å) [SrO₁₂ anticuboctahedron]. Fe1 and Fe4 have 6 O at 1.94 to 2.05 Å [FeO₆ octahedron, angles 81 to 100°]. Fe2 has 5 O (3 at 1.84 and 2 at 2.23 Å) [FeO₅ trigonal bipyramid]. Fe3 has 4 O at 1.88 Å [FeO₄ tetrahedron]. Fe5 has 6 O at 1.93 to 2.11 Å [FeO₆ octahedron, angles 82 to 97°]. O1 has 4 Fe (3 at 1.98 and 1 at 2.23 Å). O2 and O4 have 4 Fe at 1.88 to 2.11 Å. O3 has 3 Fe (1 at 1.84 and 2 at 2.05 Å) and 2 Sr at 2.93 Å. O5 has 3 Fe (2 at 1.93 and 1 at 1.94 Å) and 1 Sr at 2.79 Å. The shortest Fe–Fe distance is 2.71 Å and Sr–Fe 3.38 Å.", "Formation energy: −1.804 eV per atom, from fcc Sr (space group Fm-3m, ferromagnetic in r²SCAN+D3, unlike the real metal; the moments lower it by about 8 meV per atom), ferromagnetic bcc Fe (space group Im-3m) and O₂ molecules.", "D3's coefficients for Fe aren't steady in this crystal. As its lengths go from 85% to 102%, their change moves D3's energy by 9.1 meV per atom, by the program s-dftd3. In our tests of HSE06+D3, crystals in which it moved by over 8 meV per atom typically came out 2% larger in volume than in r²SCAN+rVV10, and others 3% smaller. So this cell and its energy may be false.", "Magnetism: ferrimagnetic, with a net moment of 20.00 μB per formula unit (μ₀M = 0.687 T). Spins are parallel out to 3.03 Å, and opposed in all of the Fe1–Fe3 pairs at 3.43 Å and in all of the Fe4–Fe5 pairs at 3.47 Å. The moments within atomic spheres, whose radii are about 0.4 of each atom's shortest bond and so grow with it, are Fe1 3.82, Fe2 3.54, Fe3 −3.53, Fe4 −3.65, Fe5 3.76, O1 0.42, O2 0.11, O3 0.04, O4 0.09, O5 0.20 μB.", "This is the lowest state found from 87 collinear starts. On the structure relaxed from parallel spins, rougher runs with fewer k-points give the states these energies in meV per Fe, by the share of pairs that are opposed: this order (none of Fe4–Fe4 at 2.73 Å, all of Fe1–Fe3 at 3.48 Å, all of Fe4–Fe5 at 3.51 Å, none of Fe2–Fe5 at 3.67 Å and all of Fe2–Fe4 at 3.68 Å), −336; all of Fe4–Fe4 at 2.73 Å, all of Fe1–Fe3 at 3.48 Å, all of Fe4–Fe5 at 3.51 Å, half of Fe2–Fe5 at 3.67 Å and half of Fe2–Fe4 at 3.68 Å, −312; half of Fe4–Fe4 at 2.73 Å, all of Fe1–Fe3 at 3.48 Å, all of Fe4–Fe5 at 3.51 Å, 1/4 of Fe2–Fe5 at 3.67 Å and 3/4 of Fe2–Fe4 at 3.68 Å, −300; parallel, 0. With each relaxed and with the full k-points, this state lies 360 meV per Fe below parallel spins. The list leaves out further states, from −295 up.", "Band gap (r²SCAN+D3): 0.82 eV, from the top of the valence bands at a point near k = (0.05, 0, 0) in the majority spin to the bottom of the conduction bands at Γ in the other. At their nearest, the two edges' k-points lie 0.06 Å⁻¹ apart. The least direct gap within one spin is 1.19 eV, at Γ. Here k is in the reciprocal axes of the conventional cell."], "on_the_method": {"caveats": ["D3's coefficients for Fe aren't steady in this crystal. As its lengths go from 85% to 102%, their change moves D3's energy by 9.1 meV per atom, by the program s-dftd3. In our tests of HSE06+D3, crystals in which it moved by over 8 meV per atom typically came out 2% larger in volume than in r²SCAN+rVV10, and others 3% smaller. So this cell and its energy may be false.", "D3's coefficients change steeply with this crystal's size, which may have given it a false cell, energy, modulus or magnetic order."]}}, "run_times": {"this_calculation": ["The learned potential PET-OMat, first guess at the structure, which DFT may not use (64 atoms): 16 s on 4 vCPUs (Intel Xeon).", "r²SCAN+D3 single point, 91 runs: from 12 s (64 atoms, 50 k-points, light settings) to 2.8 min (64 atoms, 50 k-points, spin-polarised, light settings) on 16 vCPUs, summing to 85 min.", "r²SCAN+D3 relaxation, 3 runs (64 atoms, 50 k-points, spin-polarised): from 43 s (5 steps) to 3.2 min (8 steps) on 16 vCPUs, summing to 5.4 min.", "r²SCAN+D3 single point with band energies, 3 runs (64 atoms, 98 k-points, spin-polarised): from 78 s (bands at 3 k-points) to 3.0 min (bands at 46 k-points) on 16 vCPUs (AMD EPYC), summing to 5.7 min.", "s-dftd3, D3 dispersion energies at several volumes (64 atoms): 1 s on 4 vCPUs (AMD EPYC).", "Together these used 26 vCPU-hours."]}}